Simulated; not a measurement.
{"formula": "LiClF", "space_group": "P-1", "property": "spin–orbit splittings at the band edges", "method": {"name": "r²SCAN with spin–orbit coupling", "program": "dft", "known_error": "In our tests on 11 semiconductors with no atom heavier than tellurium, r²SCAN's split-off energies were typically 5% under the measured ones (in Carrier and Wei, arXiv:cond-mat/0403409), while its gaps are usually too narrow, and its spin splittings have had only one test against measurement (Sakano et al., arXiv:1205.3005)."}, "notes": ["The bands, and so the gap, were made self-consistent with spin–orbit coupling, with no atom moved.", "The crystal has an inversion, which with time reversal keeps every level twofold, so no band's spins are split.", "Coordinates of k are in the reciprocal axes of the conventional cell.", "The remaining notes are on the crystal's structure and ground state.", "The gap of a halide in r²SCAN+rVV10 is typically 25 to 35% too narrow, by our tests."], "structure": {"cell": {"a": 3.647, "b": 3.75, "c": 7.187, "alpha": 93.53, "beta": 93.03, "gamma": 90.15}, "sites": [["Li", "2i", 0.2527, 0.2515, 0.0205], ["Cl", "2i", 0.0823, 0.5884, 0.3793], ["F", "2i", 0.2563, 0.7573, 0.0504]], "relaxed_in": "r²SCAN+rVV10", "starting_structure": "a calculated one from the Alexandria database"}, "values": {"r²SCAN_gap_without_the_coupling_eV": 3.44, "r²SCAN_gap_with_the_coupling_eV": 3.44, "valence_top_at": "zone-boundary point k = (0, 0.5, 0)", "conduction_bottom_at": "near k = (0.03, 0.04, −0.47)", "valence_spin_splitting_meV": 0, "valence_spin_splitting_coefficient_α_eV_Å": 0, "conduction_spin_splitting_meV": 0, "conduction_spin_splitting_coefficient_α_eV_Å": 0}, "ground_state": {"method": "r²SCAN+rVV10", "program": "dft", "energy_above_hull_meV_per_atom": 108, "magnetic_order": "none"}, "notes_on_the_results": {"notes": ["Without the coupling, neither edge is a threefold level that lies clear of the other bands, so no split-off energy is given."]}, "run_times": {"this_property": ["r²SCAN single point, 2 runs (6 atoms): 6 s (96 k-points) and 15 s (392 k-points) on 4 vCPUs (Intel Xeon).", "r²SCAN single point with band energies, 3 runs (6 atoms, 96 k-points): from 8 s (bands at 15 k-points) to 13 s (bands at 320 k-points) on 4 vCPUs (Intel Xeon), summing to 30 s.", "r²SCAN+SOC single point with band energies (6 atoms, 96 k-points, with a search for the band edges over many further k-points): 8 s on 16 vCPUs (Intel Xeon).", "Together these used 5.5 vCPU-minutes."]}}